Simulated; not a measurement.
{"fragment": "CH3N(CH2)CH2CH2N(CH3)CH3", "formula": "C6H15N2", "face": "NiAl(100)", "about": "Part of a network of reactions for the thermal atomic layer deposition of NiAl on itself. The slab was cut from the crystal at rev-vdW-DF2's lattice (a = 2.881 Å), and is 8.6 Å thick, with its lowest 57% of atoms held and Al outermost. In rev-vdW-DF2 its surface energy is 26% above that of the lowest face that was tried, (110), at chemical potentials midway between those of the film's equilibria with its two neighbouring solids. In rev-vdW-DF2's tests of this slab with Cl, CO and an adatom, a finer k-mesh than the energies' moved an energy of adsorption by up to 0.02 eV (1.4%), a wider cell (where the site was the same) by 0.007 eV (0.4%), and more held layers by 0.03 eV (1.9%), where the percentages are of those energies' mean size.", "method": "Plane-wave PAW DFT. rev-vdW-DF2 made the structures and vibrations, from starts that learned potentials proposed, and r²SCAN+rVV10, optB88-vdW and RPBE are single points on those structures. optB88-vdW is close kin to rev-vdW-DF2, so their agreement shows little, and RPBE has no dispersion, so it binds large fragments too weakly. A star marks what is adsorbed. Each fragment is alone in its cell on a clean face, where a film that grows is crowded and rough. Energies are electronic, with no zero-point energy unless they say so. The slab is Al48Ni36, with its lowest 48 atoms held, in a cell of 1.00 nm² by 25 Å, with a dipole correction. Its k-mesh is 2×2 shifted for structures and 3×3 shifted for energies, which are extrapolated from a Gaussian smearing of 0.2 eV. Each energy had a search for lower electronic states. rev-vdW-DF2's also tested for a magnet, and the other methods have spin only where it found one. Free molecules and solids were relaxed in rev-vdW-DF2 too, in cells and meshes of their own, and each method has one cutoff for them and the slab. Atoms count as bonded within 1.22 times the sum of their covalent radii plus 0.1 Å, and hollows of different stacking aren't told apart. Wavenumbers are with the slab held still, so by the reduced mass the stretch of a bond to one of its atoms is too low, by up to about half where that atom is much the lighter.", "search": "The learned potential PET-MAD relaxed 112 starts, which were made by docking it at random sites. It then tried 96 changes to the lowest. Another learned potential relaxed 144 more starts. DFT relaxed 3 of the proposed structures.", "known_errors": ["Against 9 binding energies of H, O and small molecules on Ru, Rh and Ir, derived from measurements, the mean absolute error was 0.33 eV (29% of the mean size) in rev-vdW-DF2, 0.49 (43%) in r²SCAN+rVV10, 0.33 (29%) in optB88-vdW and 0.29 (25%) in RPBE. In rev-vdW-DF2, all of them were too strong. RPBE's error is mostly that of NH₃ and two alkanes, which it binds too weakly or not at all. In rev-vdW-DF2, 7 differences between them of over 0.2 eV (0.61 on average) were 25% off, and 100% had the right sign. So rev-vdW-DF2 missed our pass mark (0.2 eV and 25%, with differences under 50% off and 85% right in sign). Trends between faces are barely tested. No measured case had a halogen, a precursor or a large ligand, or was on Mo or a compound.", "A random 75 early fragments were searched again, about three times as hard and from another seed. In rev-vdW-DF2 that found a state over 0.1 eV lower (3% of a mean formation energy) in 6 of them, by at most 0.8 eV. The larger ones among them had had about 50 to 65 starts on PET-MAD, where later ones have 112."], "formation_energy_eV": {"reaction": "6 CH4(g) + 2 NH3(g) → CH3N(CH2)CH2CH2N(CH3)CH3* + 7.5 H2(g)", "rev-vdW-DF2": 3.86, "r²SCAN+rVV10": 4.47, "optB88-vdW": 3.71, "RPBE": 6.86, "range": "3.15 eV, 67% of their mean size (0.76 eV without RPBE)", "signs": "agree"}, "in_rev-vdW-DF2": {"bonded": "C to 1 Al; N to 1 Al (×2)", "bonds_to_the_slab_Å": {"C1–Al(s)": [2.08], "N4–Al(s)": [2.1], "N15–Al(s)": [2.28]}, "own_bonds_Å": {"C1–N4": 1.54, "N4–C5": 1.49, "N4–C9": 1.5, "C9–C12": 1.54, "C12–N15": 1.51, "N15–C16": 1.48, "N15–C20": 1.49}, "bader_charge_e": -1.09, "bader_charges_e": {"C1": -0.37, "N4": -1.1, "C5": 0.27, "C9": 0.27, "C12": 0.26, "N15": -1.07, "C16": 0.28, "C20": 0.26}, "work_function_eV": {"clean": 4.22, "with_it": 2.67}, "largest_move_of_a_slab_atom_Å": 0.28, "poses_and_their_eV_above_it_on_the_structures_mesh": [["C to 1 Al; N to 1 Al (×2)", 0.0], ["C to 1 Al; N to 1 Al (×2)", 0.03], ["C to 1 Al; N to 1 Al (×2)", 0.15]], "structure_Å": "C1 0.00 0.00 2.05; H2 0.78 0.72 2.35; H3 -0.05 -0.76 2.85; N4 -1.34 0.76 2.05; C5 -2.33 -0.02 2.85; H6 -3.33 0.40 2.75; H7 -2.02 -0.05 3.91; H8 -2.36 -1.05 2.46; C9 -1.17 2.10 2.70; H10 -0.41 2.64 2.09; H11 -0.72 1.94 3.69; C12 -2.46 2.92 2.83; H13 -2.80 2.91 3.89; H14 -3.28 2.46 2.23; N15 -2.42 4.37 2.41; C16 -1.25 5.05 3.03; H17 -1.30 6.12 2.81; H18 -1.27 4.90 4.13; H19 -0.31 4.67 2.62; C20 -3.65 5.00 2.96; H21 -3.65 4.94 4.06; H22 -3.67 6.06 2.65; H23 -4.53 4.49 2.56; Al(s) 0.53 -0.72 0.17; Al(s) -1.83 0.89 0.02; Al(s) -2.53 4.75 0.17"}, "run_times": ["a search for a fragment's poses with the learned potential PET-MAD (107 atoms): 1,062 s on 16 vCPUs (Intel Xeon).", "relaxations with a learned potential, and not DFT (107 atoms): 33 s on one shared H100.", "rev-vdW-DF2 relaxation of a slab, 4 runs (84 to 107 atoms): 48 to 202 s each on 16 vCPUs (AMD EPYC, Intel Xeon).", "rev-vdW-DF2 single point on a slab, with a search for lower electronic states, 3 runs (84 to 107 atoms): 25 to 516 s each on 16 vCPUs (AMD EPYC, Intel Xeon).", "r²SCAN+rVV10 single point on a slab, with a search for lower electronic states, 2 runs (84 to 107 atoms): 159 to 214 s each on 16 vCPUs (AMD EPYC, Intel Xeon).", "optB88-vdW single point on a slab, with a search for lower electronic states, 2 runs (84 to 107 atoms): 37 to 153 s each on 16 vCPUs (AMD EPYC, Intel Xeon).", "RPBE single point on a slab, with a search for lower electronic states, 2 runs (84 to 107 atoms): 41 to 58 s each on 16 vCPUs (Intel Xeon).", "rev-vdW-DF2 force constants of an adsorbate by finite differences in the DFT code, 4 runs (107 atoms): 475 to 621 s each on 16 vCPUs (AMD EPYC, Intel Xeon)."]}